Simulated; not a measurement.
{"formula": "KMnS2", "space_group": "C2/c", "property": "magnetic ground state among collinear orders", "method": {"name": "r²SCAN", "program": "dft", "known_error": "On insulators without a U in our tests, it told rightly whether a magnet has a net moment or is an antiferromagnet in 124 of 135, missed measured ordered moments by 0.4 μB on average, and gave an order to 9 of 22 that really have none. Its competing phases and elements may have used any of our builds. Put on one zero, their energies agreed within 0.13 meV per atom in nine of ten, but about one magnetic run in fifty ended in another state."}, "notes": ["The moments are spins alone, and a site's is that within a sphere whose radius is about 0.4 of its atom's shortest bond."], "caution": "Some of these results are doubtful; see the notes after them.", "values": {"magnetic_order": "antiferromagnetic", "kind_of_order_is_decided_in_this_method": true, "net_moment_μB_per_formula_unit": 0.0, "site_moments_μB": {"Mn": [3.31, -3.31]}, "list_of_orders": [{"order": "the ground state's order (spins opposed in all of the Mn–Mn pairs at 2.99 Å and all at 6.03 Å)", "energy_meV_per_magnetic_atom": -214}, {"order": "spins opposed in all of the Mn–Mn pairs at 2.99 Å and none at 6.03 Å", "energy_meV_per_magnetic_atom": -214}, {"order": "spins opposed in half of the Mn–Mn pairs at 2.99 Å and none at 6.03 Å", "energy_meV_per_magnetic_atom": -83}, {"order": "spins opposed in half of the Mn–Mn pairs at 2.99 Å and all at 6.03 Å", "energy_meV_per_magnetic_atom": -83}, {"order": "parallel spins", "energy_meV_per_magnetic_atom": 0}]}, "structure": {"cell": {"a": 8.237, "b": 10.07, "c": 5.961, "beta": 119.34}, "sites": [["K", "4e", 0, 0.1449, 0.25], ["Mn", "4e", 0, 0.514, 0.25], ["S", "8f", 0.2027, 0.4125, 0.1507]], "relaxed_in": "r²SCAN", "starting_structure": "a calculated one, made by putting other elements into a structure from the Materials Project or the Crystallography Open Database and relaxing it with the learned potential PET-OMat"}, "ground_state": {"method": "r²SCAN", "program": "dft", "energy_above_hull_meV_per_atom": 41}, "notes_on_the_results": {"notes": ["By their coarse meshes of k-points, the list's energies can be several meV off.", "The crystal's relaxation moved far from the starting structure.", "Spins are opposed in all of the Mn–Mn pairs at 2.99 Å. The spins form alternating (001) layers, 2.6 Å apart.", "This is the lowest state found from 27 collinear starts. The list's distances and energies, per Mn, are from rougher runs with fewer k-points, on one structure close to the final one. With the two compared states relaxed and with the full k-points, this state lies 167 meV per Mn below parallel spins. The list leaves out further states, from +5.3 up. In the list, the state at 0 is a metal.", "Without a U, the gap in r²SCAN of a compound with moments on an open d shell can be several times too narrow."]}}